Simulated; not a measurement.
{"reaction": "[VOCl(H₂O)₄]⁺ + e⁻ ⇌ [VCl(OH)₂(H₂O)₃]", "what": "Reduction of V(IV) with 1 × chloride, at a net charge of +1, to V(III), with no proton", "ligand": {"name": "chloride", "as_a_neutral_molecule": "HCl", "SMILES_without_its_movable_protons,_and_with_its_donors_numbered": "[Cl-:1]"}, "about": "An equilibrium in water at 25 °C and infinite dilution, of the sort that decides what wet etches, cleans and polishes dissolve and keep in solution. A complex here has one central atom, and is given in its lowest form found, with whatever number of bound waters that has. Ions and ligands are crossed to fill series, so many of these species would really precipitate, polymerise or react further, or form too slowly to be seen, and none of that is considered.", "series": ["Reduction of M(IV) with 1 × chloride, at a net charge of +1, to M(III), with no proton", "Reduction of V(IV) with 1 × L, at a net charge of +1, to V(III), with no proton", "Reduction of V(IV) with n × chloride, at a net charge of +2 − n, to V(III), with no proton", "Reduction of V(IV) with 1 × chloride, at a net charge of q, to V(III), with no proton"], "method": {"solvent": "There are two models of the water, both inside a continuum. The fuller one gives each solute 12 explicit outer waters, beyond any that are bound to its centre. The other has no outer waters. The continuum has no hydrogen bonds, and hydrates small or highly charged ions too weakly, so without outer waters a reaction that neutralises charge is often too favourable by many powers of ten.", "structures": "The learned potential OrbMol-v2, with a cheap continuum and corrections from DFT, searched the number of bound waters, the donors, the protons' places, the shape and the conformation. The lowest forms were then relaxed in B3LYP-D4 by PySCF, in C-PCM water with SMD's radii, with def2-SVP on H to F, def2-TZVP on heavier atoms (less the main groups' f functions), and diffuse functions on N, chalcogens and halogens. They were ranked by their free energy in ωB97M-V, the main method, less 8 kJ/mol for each bound water, which is our estimate of its gain from outer waters. The lowest was given outer waters, as were any close second and any likely form with one or two more bound waters, which may last only among outer ones. The lowest of those was then taken, by that method and the potential's vibrations, or by DFT's own where those were in doubt. It's used in every method. The model with no outer waters uses the form from which that cluster was begun, which needn't be its own lowest. Except under its clusters, a species is described below as it is with no outer waters.", "outer_waters": "The learned potential searched about 250 arrangements of the outer waters on that form, and B3LYP-D4 relaxed the whole of the likeliest cluster in which the solute keeps its protons and ligands. Its vibrations are from one-sided differences of DFT's forces, less the potential's estimate of their anharmonic error. A solute X has the chemical potential of X(H₂O)₁₂, less that of (H₂O)₁₂ at a twelfth of the liquid's concentration. One minimum so stands for the liquid's many arrangements. Bound waters may come off as it relaxes, which leaves more than 12 outer ones, and those further ones are subtracted at water's own chemical potential. The solute's conformation isn't searched again among the waters, so it may keep an inner hydrogen bond that they would really open. A free ligand, or an ion with only water's ligands, usually has the mean of two or three independent searches. Any CCSD(T) value with outer waters is ωB97M-V's, plus what CCSD(T) changes in the reaction without them, in which each proton is for this counted as H₃O⁺ less H₂O. There is none if a species has another form among the waters.", "free_energies": "All methods share the terms for nuclear motion: a rigid rotor with B3LYP-D4's unscaled harmonic vibrations, from differences of its forces, with Grimme's free-rotor entropy for modes under about 100 cm⁻¹. Small imaginary wavenumbers, which waters' nearly free turns often give, count as real. The terms include the spin's multiplicity and the symmetry number, which for a complex and its clusters is that of its donors on the nearest ideal polyhedron, halved if it's chiral and its ligand isn't. A linear complex has the whole molecule's, if that is larger. Other forms, conformers and orbital degeneracy aren't counted. Solutes are at 1 mol/L, and water is the pure liquid.", "energies": "Final energies are single points by PySCF, in the def2-TZVPD basis with density fitting, in SMD's continuum of water at 25 °C, with SMD18's radii for Br and I and at least 2 Å for each metal. Elements past Kr have def2's scalar-relativistic core potentials, and there is no other relativity, no spin–orbit coupling and no counterpoise correction. The second continuum is C-PCM, with 1.2 times the van der Waals radii (1.32 Å for H, and at least 2.4 Å for metals) and no surface tensions. The values in a vacuum are on the same structures. There most ions with two or more negative charges don't bind their last electrons, which only the basis holds in. Open shells are unrestricted. Several fillings of the centre's open shell were tried where its levels lie close.", "water": "With outer waters, a water molecule's chemical potential is the step from (H₂O)₁₂ to (H₂O)₁₃, by the means of about 16 searches of each. Without them, it's that of one molecule in the continuum, at 55.34 mol/L.", "protons": "With outer waters, the proton's chemical potential is calculated, as the step from (H₂O)₁₂ to H⁺(H₂O)₁₂. Without them it isn't calculated: its hydration free energy is −1112.5 kJ/mol, which Tissandier and colleagues derived from measurements (as given by Kelly, Cramer and Truhlar, J. Phys. Chem. B 111, 408).", "electrons": "The electron is at the standard hydrogen electrode, with H₂ gas at 1 bar calculated in the same method.", "properties": "Charges, spins and Wiberg's bond orders are of ωB97M-V's orbitals in SMD, in intrinsic atomic orbitals that are built on the free atoms' Hartree–Fock orbitals. The frontier levels are that calculation's too, where the lowest empty one is often a diffuse state, and the dipole is about the centre of mass.", "tests": "Of 464 species that were searched again with twice the starts, 13 came out over 14 kJ/mol lower with outer waters, which is 2.5 powers of ten in a constant, and 13 as much higher. The largest fall was 25 kJ/mol. Of 925 searches of outer waters on ions that had several, 1 ended over 25 kJ/mol above their middle one, or the lower of two. Such a stray is left out, but wouldn't be noticed in a complex with a ligand, which nearly always has only one. In 189 reactions with no outer waters, ωB97M-V/def2-QZVPPD was 2.9 kJ/mol from the main method on average (4.2% of their free energies' mean size). In 189 reactions with no outer waters, ωB97M-V by Psi4 was 0.9 kJ/mol from the main method on average (1.3% of their free energies' mean size).", "runs": "The runs below include those on rival forms, whose warnings needn't apply to the forms that are used."}, "results": [{"model": "with 12 outer waters", "equation": "[VOCl(H₂O)₄]⁺ + e⁻ ⇌ [VCl(OH)₂(H₂O)₃]", "known_error": "Against 76 potentials that were measured, or follow from measured constants, ωB97M-V's values with 12 outer waters were 0.20 V off on average (34% of their mean size), with a mean error of +0.12. The other methods' average misses were: PBE0-D3(BJ) 0.19, r²SCAN-D4 0.31, CCSD(T) 0.08 (on 12). Between like-charged cases that differ only in the ion or the ligand, the 104 changes were off by 35% of their measured mean size, and 96% of the 83 of 0.2 V or more had the right sign. Within one oxidation state, the 46 changes were off by 14% of their measured mean size, and 100% of the 35 of 0.2 V or more had the right sign. The check of ωB97M-V, whose marks were 0.3 V, 50% and 85%, was passed. For the 4 with this case's charges, the mean error was +0.19. For the 3 with this ion, the mean error was +0.43. For the 6 with this ligand, the mean error was +0.02, with a standard deviation of 0.19.", "scatter": "Independent searches of one solute's outer waters scatter by about 6 kJ/mol, which here is a standard deviation of about 0.08 in the value.", "standard potential against the hydrogen electrode, in V": {"ωB97M-V": 0.41, "PBE0-D3(BJ)": 0.36, "r²SCAN-D4": -0.01}, "agreement": "The 3 methods differ in sign, and span 0.42, or 102% of ωB97M-V's value. They share the structures and the model of the water, whose errors aren't in that spread."}, {"model": "with no outer waters", "equation": "[VOCl(H₂O)₄]⁺ + e⁻ ⇌ [VCl(OH)₂(H₂O)₃]", "known_error": "Against 76 potentials that were measured, or follow from measured constants, ωB97M-V's values with no outer waters were 0.47 V off on average (83% of their mean size), with a mean error of +0.43. The other methods' average misses were: PBE0-D3(BJ) 0.36, r²SCAN-D4 0.27, LC-ωPBE-D3(BJ) 0.44, CCSD(T) 0.29 (on 12). Between like-charged cases that differ only in the ion or the ligand, the 104 changes were off by 29% of their measured mean size, and 99% of the 83 of 0.2 V or more had the right sign. Within one oxidation state, the 46 changes were off by 18% of their measured mean size, and 100% of the 35 of 0.2 V or more had the right sign. The check of ωB97M-V, whose marks were 0.3 V, 50% and 85%, was missed. For the 4 with this case's charges, the mean error was +0.48. For the 3 with this ion, the mean error was +0.51. For the 6 with this ligand, the mean error was +0.51, with a standard deviation of 0.38.", "standard potential against the hydrogen electrode, in V": {"ωB97M-V": 0.5, "PBE0-D3(BJ)": 0.27, "r²SCAN-D4": -0.07, "LC-ωPBE-D3(BJ)": 0.31}, "agreement": "The 4 methods differ in sign, and span 0.57, or 114% of ωB97M-V's value. They share the structures and the model of the water, whose errors aren't in that spread.", "in_another_continuum": {"ωB97M-V in C-PCM": 0.63}}], "free_energy's_parts_kJ_per_mol, with H₂ as the reductant": {"ωB97M-V energy in a vacuum": 868.5, "ωB97M-V SMD solvation": 223.9, "the protons' cited hydration": -1112.5, "B3LYP-D4 nuclear motion, with spin and symmetry": -28.6, "total with no outer waters": -48.7, "ωB97M-V change to the model with outer waters": 9.3, "total with 12 outer waters": -39.4}, "species": [{"species": "[VOCl(H₂O)₄]⁺", "spin": "doublet", "spins_tried": ["doublet"], "ωB97M-V_⟨S²⟩": 0.768, "coordination_number": 6, "shape": "distorted octahedral", "opposite_each_other": ["Cl and H₂O", "H₂O and H₂O", "H₂O and O"], "bonds_to_the_centre": [{"donor": "Cl", "B3LYP-D4_lengths_Å": [2.321], "ωB97M-V_bond_orders": [0.6]}, {"donor": "O", "B3LYP-D4_lengths_Å": [1.579], "ωB97M-V_bond_orders": [2.14]}, {"donor": "H₂O", "B3LYP-D4_lengths_Å": [2.058, 2.061, 2.1, 2.301], "ωB97M-V_bond_orders": [0.34, 0.33, 0.29, 0.15]}], "ωB97M-V_charges_e": {"V": 1.36, "Cl": -0.58, "H₂O, on average": 0.17, "O": -0.47}, "ωB97M-V_spin_on_the_centre": 1.14, "most_positive_proton": {"on": "O", "ωB97M-V_charge_e": 0.448, "B3LYP-D4_bond_length_Å": 0.972}, "ωB97M-V_levels_eV": {"highest filled": -10.048, "lowest empty": 0.021}, "ωB97M-V_dipole_D": 15.08, "ωB97M-V_SMD_solvation_energy_kJ_per_mol": -399.3, "B3LYP-D4_zero_point_energy_kJ_per_mol": 273.1, "symmetry_number": 1, "searched": {"relaxations by the learned potential": 132, "constitutions ranked by DFT": 6, "forms that DFT began to relax": 7}, "other_forms": [{"form": "[VOCl(H₂O)₃]⁺", "spin": "doublet", "shape": "square pyramidal", "donors": {"Cl": 1, "O": 1, "H₂O": 3}, "free_energy_above_it_with_no_outer_waters_kJ_per_mol": {"ωB97M-V": 13.1, "PBE0-D3(BJ)": 8.4, "r²SCAN-D4": 12.9, "LC-ωPBE-D3(BJ)": 9.1}}], "B3LYP-D4_harmonic_wavenumbers_cm⁻¹": "91 107 117 122 131 142 159 172 186 197 207 235 253 262 307 359 372 388 420 435 443 469 561 659 664 690 1044 1555 1577 1582 1584 3725 3727 3731 3755 3799 3801 3810 3831", "B3LYP-D4_atoms_Å": "V 0.000 0.000 0.000; Cl -2.267 0.011 0.498; O -0.420 0.739 -1.875; O 1.999 0.580 -0.275; O 0.057 2.253 0.466; O 0.428 -0.091 2.014; O 0.285 -1.506 -0.377; H 1.287 0.264 2.304; H 0.240 1.324 -2.286; H -0.552 2.807 -0.049; H -0.087 2.501 1.393; H -1.293 1.133 -2.046; H 2.502 0.121 -0.969; H 2.135 1.533 -0.408; H -0.236 0.218 2.655", "its_clusters_with_outer_waters": [{"hydrogen_bonds_given_to_the_outer_waters": 8, "hydrogen_bonds_taken_from_them": 2, "ωB97M-V_charge_on_them_e": 0.54, "B3LYP-D4_bonds_to_the_centre_Å": {"Cl": [2.393], "O": [1.586], "H₂O": [2.031, 2.033, 2.052, 2.371]}, "ωB97M-V_chemical_potential_less_that_with_no_outer_waters_kJ_per_mol": -26.7}], "the_first_cluster's_B3LYP-D4_atoms_Å": "V 0.000 0.000 0.000; Cl -2.180 -0.087 0.982; O -0.761 0.515 -1.812; O 1.810 0.636 -0.728; O -0.258 2.336 0.310; O 0.845 0.175 1.840; O 0.194 -1.558 -0.226; H 1.691 0.703 1.841; H -0.149 1.048 -2.388; H -1.181 2.620 0.148; H -0.050 2.721 1.198; H -1.694 0.839 -1.982; H 1.770 1.160 -1.573; H 2.382 1.115 -0.066; H 0.289 0.520 2.601; O 2.277 1.862 -5.463; H 3.131 2.318 -5.530; H 1.721 2.286 -6.136; O -1.980 4.800 -1.901; H -2.292 5.651 -1.557; H -2.343 4.135 -1.287; O 1.183 1.938 -2.954; H 1.060 2.869 -2.649; H 1.579 1.952 -3.859; O 0.691 4.189 -1.507; H -0.201 4.554 -1.720; H 0.482 3.519 -0.813; O -3.067 2.801 0.033; H -3.048 1.929 0.482; H -3.613 3.373 0.595; O 0.246 3.612 2.684; H 1.180 3.914 2.545; H -0.287 4.418 2.757; O 2.786 4.254 2.017; H 3.402 4.680 2.633; H 2.745 4.838 1.211; O 2.499 5.752 -0.206; H 1.841 5.232 -0.736; H 3.294 5.796 -0.759; O -0.499 1.254 3.842; H -1.448 1.147 3.672; H -0.289 2.175 3.553; O 3.047 1.608 1.394; H 3.024 2.568 1.627; H 3.948 1.270 1.617; O 5.507 0.551 1.970; H 6.226 0.928 1.437; H 5.789 0.688 2.888; O -3.156 1.478 -2.410; H -3.364 2.034 -1.630; H -3.857 0.809 -2.441"}, {"species": "[VCl(OH)₂(H₂O)₃]", "spin": "triplet", "spins_tried": ["triplet"], "ωB97M-V_⟨S²⟩": 2.009, "coordination_number": 6, "shape": "octahedral", "opposite_each_other": ["Cl and H₂O", "H₂O and OH", "H₂O and OH"], "bonds_to_the_centre": [{"donor": "Cl", "B3LYP-D4_lengths_Å": [2.42], "ωB97M-V_bond_orders": [0.46]}, {"donor": "OH", "B3LYP-D4_lengths_Å": [1.871, 1.874], "ωB97M-V_bond_orders": [0.76, 0.76]}, {"donor": "H₂O", "B3LYP-D4_lengths_Å": [2.155, 2.174, 2.207], "ωB97M-V_bond_orders": [0.24, 0.24, 0.22]}], "ωB97M-V_charges_e": {"V": 1.36, "Cl": -0.7, "OH, on average": -0.53, "H₂O, on average": 0.14}, "ωB97M-V_spin_on_the_centre": 2.0, "most_positive_proton": {"on": "O", "ωB97M-V_charge_e": 0.436, "B3LYP-D4_bond_length_Å": 0.971}, "ωB97M-V_levels_eV": {"highest filled": -8.832, "lowest empty": 0.541}, "ωB97M-V_dipole_D": 12.39, "ωB97M-V_SMD_solvation_energy_kJ_per_mol": -175.4, "B3LYP-D4_zero_point_energy_kJ_per_mol": 264.3, "symmetry_number": 1, "searched": {"relaxations by the learned potential": 132, "constitutions ranked by DFT": 4, "forms that DFT began to relax": 7}, "other_forms": [{"form": "[VCl(OH)₂(H₂O)₂]", "spin": "triplet", "shape": "trigonal bipyramidal", "donors": {"Cl": 1, "OH": 2, "H₂O": 2}, "free_energy_above_it_with_no_outer_waters_kJ_per_mol": {"ωB97M-V": 6.4, "PBE0-D3(BJ)": 0.1, "r²SCAN-D4": 3.8, "LC-ωPBE-D3(BJ)": 2.6}}], "B3LYP-D4_harmonic_wavenumbers_cm⁻¹": "22 70 92 106 112 118 143 168 182 196 213 219 260 273 317 329 336 383 414 422 460 555 582 588 602 608 698 717 1570 1576 1577 3742 3749 3756 3778 3780 3817 3824 3832", "B3LYP-D4_atoms_Å": "V 0.000 0.000 0.000; Cl -1.075 1.322 -1.719; O 0.381 -1.435 -1.138; O -0.726 1.303 1.627; O 0.800 -1.199 1.601; O 1.565 1.029 0.027; O -1.959 -0.802 0.497; H 1.580 1.735 -0.638; H -1.688 1.426 1.669; H 0.093 -1.302 -2.055; H 0.783 -2.159 1.456; H -2.607 -0.737 -0.224; H -1.972 -1.730 0.782; H 0.406 -1.059 2.478; H -0.347 2.197 1.610", "its_clusters_with_outer_waters": [{"hydrogen_bonds_given_to_the_outer_waters": 7, "hydrogen_bonds_taken_from_them": 6, "ωB97M-V_charge_on_them_e": 0.08, "B3LYP-D4_bonds_to_the_centre_Å": {"Cl": [2.485], "OH": [1.888, 1.919], "H₂O": [2.095, 2.114, 2.162]}, "ωB97M-V_chemical_potential_less_that_with_no_outer_waters_kJ_per_mol": -24.5}], "the_first_cluster's_B3LYP-D4_atoms_Å": "V 0.000 0.000 0.000; Cl -0.966 1.063 -2.028; O 0.679 -1.479 -0.956; O -1.012 1.426 1.153; O 0.802 -0.880 1.747; O 1.549 1.132 -0.040; O -1.796 -1.138 0.393; H 1.563 1.776 -0.764; H -2.002 1.473 1.165; H 0.354 -1.630 -1.864; H 1.011 -1.834 1.596; H -2.570 -0.932 -0.185; H -1.663 -2.127 0.388; H 0.298 -0.830 2.598; H -0.695 1.646 2.073; O 1.355 -3.360 0.727; H 1.167 -2.750 -0.046; H 2.337 -3.399 0.780; O -0.425 -1.612 -3.654; H -1.225 -2.160 -3.657; H -0.730 -0.732 -3.349; O -3.768 -0.031 -1.120; H -3.090 0.402 -1.682; H -4.406 -0.435 -1.727; O 2.372 2.205 2.347; H 3.004 1.519 2.656; H 2.069 1.861 1.468; O -0.041 2.004 3.584; H -0.127 1.097 3.946; H 0.889 2.068 3.243; O 3.822 -0.285 0.176; H 2.983 0.239 0.032; H 4.494 0.126 -0.388; O 4.156 0.085 2.894; H 4.103 -0.112 1.927; H 3.663 -0.634 3.318; O 4.103 -2.992 0.701; H 4.535 -3.017 1.568; H 4.010 -2.032 0.494; O -3.002 -0.805 2.869; H -3.604 -1.543 3.048; H -2.582 -1.009 1.999; O -3.741 1.443 1.284; H -3.729 0.728 1.952; H -3.933 0.978 0.443; O -1.387 -3.787 0.570; H -0.426 -3.854 0.755; H -1.823 -4.129 1.365; O -0.574 -0.676 4.083; H -1.515 -0.792 3.796; H -0.417 -1.319 4.790"}], "run_times": ["a search by a learned potential (OrbMol-v2, with a cheap continuum), with single points and forces by B3LYP-D4 in C-PCM water in PySCF, 2 runs (15 atoms): 166 to 187 s each on 8 vCPUs (AMD EPYC, Intel Xeon).", "relaxation of the likeliest forms by B3LYP-D4 in C-PCM water, in PySCF, 2 runs (15 atoms): 490 to 760 s each on 8 vCPUs (AMD EPYC).", "a search by a learned potential (OrbMol-v2, with a cheap continuum), with single points by B3LYP-D4 in C-PCM water in PySCF (3 atoms): 18 s on 8 vCPUs (AMD EPYC).", "relaxation of the likeliest forms by B3LYP-D4 in C-PCM water, in PySCF (3 atoms): 17 s on 4 vCPUs (AMD EPYC).", "vibrations by B3LYP-D4 in C-PCM water, in PySCF, 2 runs (2 to 3 atoms): 5 to 7 s each on 4 vCPUs (AMD EPYC).", "def2-TZVPD single points in PySCF, in four functionals in SMD water, and in ωB97M-V also in C-PCM and a vacuum, 10 runs (2 to 15 atoms): 5 to 620 s each on 4 vCPUs (AMD EPYC, Intel Xeon).", "vibrations by B3LYP-D4 in C-PCM water, in PySCF, 4 runs (12 to 15 atoms): 105 to 341 s each on 16 vCPUs (AMD EPYC, Intel Xeon).", "a search of outer waters by a learned potential (OrbMol-v2, with a cheap continuum), 2 runs (51 atoms): 703 to 1,357 s each on 32 vCPUs (AMD EPYC).", "relaxation with outer waters by B3LYP-D4 in C-PCM water, in PySCF, 2 runs (51 atoms): 1,048 to 1,261 s each on 16 vCPUs (AMD EPYC, Intel Xeon).", "vibrations with outer waters by B3LYP-D4 in C-PCM water, in PySCF, 6 runs (51 atoms): 1,441 to 2,089 s each on 32 vCPUs (AMD EPYC, Intel Xeon).", "def2-TZVPD single points in PySCF, in three functionals in SMD water, 2 runs (51 atoms): 1,279 to 1,706 s each on 16 vCPUs (AMD EPYC, Intel Xeon).", "relaxation by B3LYP-D4 in C-PCM water, in PySCF (2 atoms): 17 s on 4 vCPUs (AMD EPYC)."]}